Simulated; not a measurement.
{"formula": "Al2O3", "space_group": "Cmc2_1", "property": "electric field gradients and quadrupole couplings", "method": {"name": "r²SCAN", "program": "dft", "known_error": "In our tests on 74 crystals, 83 quadrupole couplings of various elements lay typically 10% from the measured ones, and within 25% four times in five, though small ones can be far off."}, "notes": ["The gradients are for atoms at rest. Vzz is the tensor's principal value of largest size. A coupling is the size of eQVzz/h, for the isotope's tabulated quadrupole moment Q (Stone, IAEA, INDC(NDS)-0833, 2021). A site's number counts its element's sites in the structure's order.", "The remaining notes are on the crystal's structure and ground state.", "The gap in r²SCAN is typically 20 to 30% too narrow, by our tests."], "values": {"sites": {"Al": {"Vzz_1e21_V_per_m2": -3.27, "asymmetry": 0.3, "Vzz_axis": "towards a neighbouring O", "isotope": "27Al", "quadrupole_coupling_size_MHz": 11.6, "highest_NQR_line_MHz": 3.42}, "O1": {"Vzz_1e21_V_per_m2": 4.03, "asymmetry": 0.22, "isotope": "17O", "quadrupole_coupling_size_MHz": 2.49, "highest_NQR_line_MHz": 0.741}, "O2": {"Vzz_1e21_V_per_m2": -5.32, "asymmetry": 0.07, "isotope": "17O", "quadrupole_coupling_size_MHz": 3.29, "highest_NQR_line_MHz": 0.987}}}, "measured": ["Measured on Al2O3 (C2/m): quadrupole coupling 6.4 MHz (for Al, for ²⁷Al at the tetrahedral site, the larger of two, by nuclear magnetic resonance, on a mixture with corundum)."], "structure": {"cell": {"a": 9.671, "b": 5.511, "c": 4.93}, "sites": [["Al", "8b", 0.1681, 0.1606, 0], ["O", "4a", 0, 0.2188, 0.0574], ["O", "8b", 0.2211, 0.1198, 0.6559]], "relaxed_in": "r²SCAN", "starting_structure": "a calculated one from the Alexandria database"}, "ground_state": {"method": "r²SCAN", "program": "dft", "energy_above_hull_meV_per_atom": 98, "magnetic_order": "none"}, "notes_on_the_results": {"notes": ["By Löwdin's projections, Al's p orbital along the axis of Vzz holds 0.39 electrons, and the two across it 0.37 each on average. These counts move charge from anions to cations, so they compare only between sites with like neighbours, and to about 0.03 electron. In our tests an imbalance of under 0.2 electron followed the gradient poorly.", "The remaining notes are on the crystal's structure and ground state.", "The crystal lies 98 meV per atom above another structure of this formula, a measured one (COD 2300448) in space group R-3c."]}, "run_times": {"this_property": ["r²SCAN single point with electric field gradients (10 atoms, 300 k-points): 6 s on 4 vCPUs (AMD EPYC).", "r²SCAN single point (10 atoms, 300 k-points): 7 s on 4 vCPUs (AMD EPYC).", "Together these used 52 vCPU-seconds."]}}